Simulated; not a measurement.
{"reaction": "Sn(iPr-amd)2 + H2O → Sn(OH)(iPr-amd) + HiPr-amd", "what": "Exchange of iPr-amd in bis(N,N'-diisopropylacetamidinato)tin with H2O, in the gas", "ligands": {"iPr-amd": "N,N'-diisopropylacetamidinato", "OH": "hydroxo"}, "about": "Each species is calculated as one uncharged molecule in vacuum, in its lowest form found, whatever its form in a real solid, liquid or vapour. Molecules are chosen to fill series, and some have never been made.", "series": ["Exchange of iPr-amd in M(iPr-amd)2 with H2O, in the gas", "Exchange of X in SnX2 with H2O, in the gas"], "method": {"program": "The DFT code, in Gaussian basis sets, with all electrons and scalar relativity (X2C).", "structures": "Shapes, conformers and spins were searched with the learned potential OrbMol-v2. The lowest few of each spin were then relaxed in PBE0-D3(BJ), which also gave the harmonic vibrations. That used x2c-TZVPPall on C and H, and the energies' basis on other atoms.", "energies": "Single points on those structures, each with a search for lower electronic states, in x2c-TZVPPall (quadruple zeta from K on) with added diffuse functions, and with no counterpoise correction. Open shells are unrestricted, and so is a singlet where that lowers it. Each species has the spin that is lowest in ωB97M-V, which is the main method. ωB97M(2) is a double hybrid.", "thermal_terms": "An ideal gas at 1 bar, of rigid rotors with PBE0-D3(BJ)'s unscaled harmonic vibrations. The entropy of modes under about 100 cm⁻¹ is damped by Grimme's formula. Only one conformer counts, so entropies and free energies of floppy molecules are rough. All the methods share these terms, and the spin–orbit shift.", "charges_and_bond_orders": "Intrinsic charges and spin populations come from the DFT code's own form of intrinsic atomic orbitals, and bond orders are Wiberg–Mayer indices in similar orbitals.", "spin_orbit_coupling": "Its shift is that of self-consistent two-component PBE0, in a triple-zeta basis with spin–orbit core potentials on heavy atoms. A light degenerate radical has its first-order lowering instead, and a free F, Cl or Br atom has its hydride's shift plus that lowering (an atom's from the DFT code's built-in PBE atom)."}, "check_against_measurements": "This reaction counts as unchecked, as the check had too few cases like it. On 30 measured exchange enthalpies (nearly all the mean, per ligand, of replacing all of a centre's halides, methyls or hydrides with HF or water), ωB97M-V is off by a mean of 5 kJ/mol (11%), and passes the marks that were set beforehand.", "check_of_the_search": "Of 139 random reactions that were searched again, with 2.5 times the effort and other random starts, 0 of 263 species and 2 of 32 saddles came out over 4 kJ/mol lower. The largest fall in a barrier was 41 kJ/mol (13%). The reaction enthalpies moved by a mean of 0.1 kJ/mol (0.04%). That leaves out 1 whose repeat hadn't ended.", "products_less_reactants": {"enthalpy_at_298_K_kJ_per_mol": {"ωB97M-V": 11.8, "PBE0-D3(BJ)": 11.3, "r²SCAN-D4": 5.6, "ωB97M(2)": 13.3}, "agreement": "The 4 values agree on its sign. They span 8 kJ/mol, or 65% of ωB97M-V's.", "its_parts_kJ_per_mol": {"ωB97M-V electronic energy": 11.4, "spin–orbit shift": -0.1, "PBE0-D3(BJ) zero-point energy": 3.5, "heating to 298 K": -3.0}, "PBE0-D3(BJ)_entropy_at_298_K_J_per_mol_K": 86, "ωB97M-V_Gibbs_energy_at_1_bar_kJ_per_mol": {"298 K": -14, "500 K": -31, "700 K": -48}, "D3(BJ)_dispersion's_part_of_PBE0's_value_kJ_per_mol": 34.2}, "barrier": {"path": "One step, in the reactant's spin, in which one molecule of the co-reactant binds to the centre, and passes a hydrogen to the leaving ligand's donor atom. No other mechanism was searched, and one may be faster. Any complex of the two reactants isn't calculated here. Where a Lewis acid meets a base such as NH3 or H2O, the barrier from their complex can be higher by 100 kJ/mol or more.", "search": "It's the lowest found in 48 tries with the learned potential OrbMol-v2, refined in ωB97M-V. Only the potential's own saddle, which lies close by, was followed downhill to both sides. ", "check_against_measurements": "This kind of step is unchecked, as the check had no such case. A check on 9 measured activation energies (of β-hydride elimination from alkyls of B, Al and Ga, and of the decay of SiH4, Si2H6 and GeH4) missed its marks, as only 5 gave a saddle in PBE0. With ωB97M-V added for such saddles, 9 of the same cases give one, and ωB97M-V is off by a mean of 10 kJ/mol (6.3%), and most on Si2H6, whose saddle lies under its products. Its changes between like molecules are 83% off, and too few are clear for a verdict.", "notes": ["PBE0-D3(BJ) gave no saddle here that could be followed down to both sides, so for this barrier the structures and vibrations of the saddle and the reactants are ωB97M-V's.", "The saddle lies below the separate reactants, which first bind to each other.", "In enthalpy the saddle lies below the separate products, so parting those takes more than this barrier."], "from_the_separate_reactants_to_the_saddle_without_tunnelling": {"enthalpy_at_298_K_kJ_per_mol": {"ωB97M-V": -5.7, "PBE0-D3(BJ)": -8.9, "r²SCAN-D4": -16.9, "ωB97M(2)": -1.5}, "agreement": "The 4 values leave its sign open, as at least one is within 4 kJ/mol of zero. They span 15 kJ/mol, or 272% of ωB97M-V's.", "its_parts_kJ_per_mol": {"ωB97M-V electronic energy": -0.2, "spin–orbit shift": 0.1, "ωB97M-V zero-point energy": 1.0, "heating to 298 K": -6.5}, "ωB97M-V_entropy_at_298_K_J_per_mol_K": -163, "ωB97M-V_Gibbs_energy_at_1_bar_kJ_per_mol": {"298 K": 43, "500 K": 76, "700 K": 110}, "D3(BJ)_dispersion's_part_of_PBE0's_value_kJ_per_mol": -13.6}, "saddle_in_ωB97M-V_with_PBE0's_charges_and_orders": {"imaginary_wavenumber_cm⁻¹": 402, "breaking": [{"bond": "O–H", "length_Å": 1.123, "order": 0.49}, {"bond": "Sn–N", "length_Å": 3.215, "order": 0.0}], "forming": [{"bond": "N–H", "length_Å": 1.387, "order": 0.36}, {"bond": "Sn–O", "length_Å": 2.314, "order": 0.35}], "moving_hydrogen's_intrinsic_charge_e": 0.33, "centre's_intrinsic_charge_e": 0.72, "atoms_Å": "Sn 0.000 0.000 0.000; C -1.490 -4.259 -1.864; C -0.144 -4.395 -1.156; C -0.283 -5.211 0.123; N 0.388 -3.085 -0.816; C 1.163 -2.405 -1.623; C 1.654 -3.033 -2.912; N 1.485 -1.148 -1.284; C 2.644 -0.505 -1.905; C 3.943 -1.226 -1.541; C 2.758 0.953 -1.479; H -1.927 -5.237 -2.072; H -2.175 -3.693 -1.231; H -1.387 -3.719 -2.805; H 0.544 -4.933 -1.815; H 0.680 -5.314 0.623; H -0.668 -6.208 -0.095; H -0.972 -4.722 0.812; H 0.811 -3.450 -3.459; H 2.156 -2.321 -3.556; H 2.342 -3.852 -2.702; H 2.543 -0.503 -2.998; H 3.928 -2.273 -1.841; H 4.088 -1.190 -0.460; H 4.800 -0.750 -2.019; H 1.875 1.532 -1.748; H 2.899 1.035 -0.400; H 3.620 1.409 -1.968; C -2.550 -0.393 2.511; C -2.957 -1.201 1.284; C -2.974 -2.691 1.612; N -2.040 -0.912 0.194; C -2.417 -0.642 -1.044; C -3.845 -0.760 -1.506; N -1.419 -0.232 -1.802; C -1.565 0.166 -3.189; C -0.464 1.160 -3.534; C -1.499 -1.036 -4.128; H -3.226 -0.587 3.345; H -1.540 -0.672 2.815; H -2.563 0.676 2.296; H -3.972 -0.896 1.004; H -3.663 -2.900 2.432; H -3.280 -3.282 0.749; H -1.973 -3.004 1.908; H -3.917 -0.775 -2.588; H -4.429 0.084 -1.135; H -4.295 -1.671 -1.114; H -2.526 0.674 -3.340; H 0.511 0.681 -3.426; H -0.498 2.024 -2.870; H -0.561 1.508 -4.562; H -0.535 -1.535 -4.012; H -2.282 -1.761 -3.902; H -1.606 -0.729 -5.170; O 0.381 -1.844 1.346; H 0.333 -2.517 0.448; H 1.295 -1.865 1.644"}}, "rates": {"method": "Transition-state theory for this one path, with no tunnelling or recrossing, for a free precursor molecule in 100 Pa of the co-reactant. It's capped where the step or its reverse would outrun the collisions of hard spheres 5 Å across. Where the two bind by over about 90 kJ/mol, most of the precursor can be held as their complex, and reacts more slowly than this. It's the forward rate alone, in the high-pressure limit, so a small molecule at a reactor's pressure can be far slower, and a surface far faster. The rates aren't checked against measurements, and an error of 10 kJ/mol changes one 8-fold at 300 °C. The methods share their entropies, whose error can be tenfold too, and isn't in the spread.", "200 °C": {"log10_of_the_rate_per_s": {"ωB97M-V": 2.1, "PBE0-D3(BJ)": 2.4, "r²SCAN-D4": 3.3, "ωB97M(2)": 1.6}, "spread_across_methods_in_powers_of_ten": 1.7, "in_ωB97M-V": {"set_by": "the saddle", "ΔH_kJ_per_mol": -6, "log10_of_the_prefactor_of_exp(−ΔH/RT)_per_s": 1.4}}, "300 °C": {"log10_of_the_rate_per_s": {"ωB97M-V": 2.0, "PBE0-D3(BJ)": 2.3, "r²SCAN-D4": 3.0, "ωB97M(2)": 1.6}, "spread_across_methods_in_powers_of_ten": 1.4, "in_ωB97M-V": {"set_by": "the saddle", "ΔH_kJ_per_mol": -6, "log10_of_the_prefactor_of_exp(−ΔH/RT)_per_s": 1.5}}, "400 °C": {"log10_of_the_rate_per_s": {"ωB97M-V": 2.0, "PBE0-D3(BJ)": 2.2, "r²SCAN-D4": 2.9, "ωB97M(2)": 1.7}, "spread_across_methods_in_powers_of_ten": 1.2, "in_ωB97M-V": {"set_by": "the saddle", "ΔH_kJ_per_mol": -5, "log10_of_the_prefactor_of_exp(−ΔH/RT)_per_s": 1.6}}}, "species": [{"species": "Sn(iPr-amd)2", "name": "bis(N,N'-diisopropylacetamidinato)tin", "formula": "C16H34N4Sn", "spin": "singlet", "spins_tried": ["singlet", "triplet"], "starts_relaxed": {"by the learned potential": 66, "by DFT, until clearly higher": 3}, "in_PBE0-D3(BJ)": {"bonds_to_the_centre": [{"ligand": "iPr-amd", "count": 2, "binds": "by 2 of its 2 possible donor atoms", "distances_Å": {"Sn–N": [2.196, 2.402]}, "sum_of_those_bonds'_orders": 0.94, "ligand's_intrinsic_charge_e": -0.34}], "angles_degrees": {"N–Sn–N": [57, 92, 96, 136]}, "centre's_charge_e": {"intrinsic": 0.68, "Bader": 1.23}, "dipole_moment_D": 1.83, "highest_filled_level_eV": -5.48, "orbital_gap_eV": 5.2, "zero_point_energy_kJ_per_mol": 1283.8, "entropy_at_298_K_J_per_mol_K": 734, "strongest_harmonic_infrared_bands_[cm⁻¹,km/mol]": [[1255, 145], [1533, 201], [1596, 866], [3120, 169], [3130, 221]], "atoms_Å": "Sn 0.000 0.000 0.000; C -1.359 -3.445 -1.605; C -0.082 -3.307 -0.783; C -0.314 -3.671 0.674; N 0.441 -1.966 -0.876; C 1.462 -1.612 -1.648; C 2.315 -2.632 -2.346; N 1.643 -0.314 -1.723; C 2.846 0.287 -2.257; C 3.143 1.569 -1.494; C 2.730 0.561 -3.753; H -1.764 -4.458 -1.538; H -2.108 -2.742 -1.238; H -1.166 -3.218 -2.655; H 0.656 -4.010 -1.184; H 0.620 -3.630 1.237; H -0.733 -4.675 0.768; H -1.013 -2.966 1.125; H 1.714 -3.185 -3.071; H 3.141 -2.169 -2.877; H 2.718 -3.356 -1.635; H 3.706 -0.380 -2.103; H 3.265 1.365 -0.429; H 2.323 2.282 -1.605; H 4.054 2.040 -1.866; H 2.527 -0.357 -4.307; H 1.913 1.256 -3.952; H 3.653 0.998 -4.141; C -2.580 -0.846 2.684; C -3.283 -0.847 1.335; C -3.990 -2.176 1.093; N -2.319 -0.551 0.298; C -2.612 0.137 -0.781; C -4.008 0.461 -1.230; N -1.547 0.547 -1.460; C -1.601 1.149 -2.770; C -0.699 2.372 -2.814; C -1.222 0.135 -3.844; H -3.286 -1.054 3.490; H -1.799 -1.610 2.711; H -2.108 0.119 2.874; H -4.050 -0.061 1.377; H -4.726 -2.373 1.875; H -4.505 -2.179 0.130; H -3.270 -2.996 1.086; H -4.207 -0.012 -2.193; H -4.136 1.537 -1.360; H -4.750 0.106 -0.520; H -2.624 1.487 -2.970; H 0.326 2.084 -2.577; H -1.022 3.116 -2.084; H -0.705 2.830 -3.805; H -0.212 -0.233 -3.660; H -1.903 -0.718 -3.824; H -1.258 0.583 -4.840"}}, {"species": "H2O", "name": "water", "formula": "H2O", "smiles": "O", "spin": "singlet"}, {"species": "Sn(OH)(iPr-amd)", "name": "(N,N'-diisopropylacetamidinato)(hydroxo)tin", "formula": "C8H18N2OSn", "spin": "singlet", "spins_tried": ["singlet", "triplet"], "starts_relaxed": {"by the learned potential": 38, "by DFT, until clearly higher": 4}, "in_PBE0-D3(BJ)": {"bonds_to_the_centre": [{"ligand": "OH", "count": 1, "distances_Å": {"Sn–O": 2.001}, "bond_order": 0.79, "relaxed_force_constant_N_per_m": 265, "ligand's_intrinsic_charge_e": -0.52}, {"ligand": "iPr-amd", "count": 1, "binds": "by 2 of its 2 possible donor atoms", "distances_Å": {"Sn–N": [2.242, 2.244]}, "sum_of_those_bonds'_orders": 1.04, "ligand's_intrinsic_charge_e": -0.28}], "angles_degrees": {"N–Sn–N": [59], "N–Sn–O": [96]}, "centre's_charge_e": {"intrinsic": 0.8, "Bader": 1.25}, "dipole_moment_D": 4.68, "highest_filled_level_eV": -6.14, "orbital_gap_eV": 5.69, "zero_point_energy_kJ_per_mol": 674.5, "entropy_at_298_K_J_per_mol_K": 542, "strongest_harmonic_infrared_bands_[cm⁻¹,km/mol]": [[564, 99], [1362, 120], [1548, 91], [1579, 483], [3122, 128]], "atoms_Å": "Sn 0.000 0.000 0.000; O -0.542 -1.210 1.499; H -1.307 -0.888 1.979; C 1.407 2.737 2.028; C -0.108 2.839 1.990; C -0.705 2.574 3.367; N -0.612 1.903 1.016; C -1.784 1.966 0.411; C -2.738 3.114 0.524; N -2.034 0.891 -0.320; C -3.144 0.759 -1.231; C -2.798 1.299 -2.615; C -3.551 -0.703 -1.304; H 1.826 3.444 2.745; H 1.710 1.731 2.332; H 1.837 2.942 1.047; H -0.363 3.865 1.691; H -1.793 2.664 3.349; H -0.456 1.561 3.690; H -0.317 3.279 4.106; H -2.967 3.517 -0.464; H -3.677 2.776 0.964; H -2.336 3.913 1.141; H -3.999 1.328 -0.844; H -3.646 1.206 -3.297; H -1.958 0.740 -3.034; H -2.509 2.351 -2.569; H -2.723 -1.308 -1.682; H -3.818 -1.082 -0.318; H -4.401 -0.840 -1.976"}}, {"species": "HiPr-amd", "name": "N,N'-diisopropylacetamidine", "formula": "C8H18N2", "smiles": "CC(=NC(C)C)NC(C)C", "spin": "singlet"}], "run_times": ["search over shapes, conformers and spins, with the learned potential OrbMol-v2, 4 runs (3 to 55 atoms): 13 to 1,386 s each on 4 vCPUs (AMD EPYC).", "PBE0-D3(BJ) relaxations and vibrations, in the DFT code (55 atoms): 1,082 s on 32 vCPUs (AMD EPYC).", "single points in four functionals, with PBE0's charges and bond orders, in the DFT code, 3 runs (55 to 58 atoms): 337 to 416 s each on 32 vCPUs (AMD EPYC).", "PBE0-D3(BJ) relaxations and vibrations, in the DFT code (3 atoms): 7 s on 4 vCPUs (AMD EPYC).", "single points in four functionals, with PBE0's charges and bond orders, in the DFT code, 2 runs (3 atoms): 9 to 13 s each on 4 vCPUs (AMD EPYC).", "PBE0-D3(BJ) relaxations and vibrations, in the DFT code, 2 runs (28 to 30 atoms): 95 to 752 s each on 16 vCPUs (AMD EPYC).", "single points in four functionals, with PBE0's charges and bond orders, in the DFT code, 2 runs (28 to 30 atoms): 60 to 204 s each on 16 vCPUs (AMD EPYC).", "PBE0 single points without and with spin–orbit coupling, in the DFT code, 3 runs (55 to 58 atoms): 64 to 83 s each on 16 vCPUs (AMD EPYC).", "PBE0 single points without and with spin–orbit coupling, in the DFT code, 2 runs (3 atoms): 3 to 5 s each on 4 vCPUs (AMD EPYC).", "PBE0 single points without and with spin–orbit coupling, in the DFT code, 2 runs (28 to 30 atoms): 14 to 62 s each on 8 vCPUs (AMD EPYC).", "search for the saddle point, with the learned potential OrbMol-v2 (58 atoms): 3,566 s on 4 vCPUs (AMD EPYC).", "PBE0-D3(BJ) saddle search and vibrations, in the DFT code (58 atoms): 1,043 s on 32 vCPUs (AMD EPYC).", "ωB97M-V saddle search, relaxations and vibrations, in the DFT code (58 atoms): 124 s on one H200."]}